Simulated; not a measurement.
{"property": "how strain changes a hop's barrier", "host": "bixbyite Sc2O3", "formula": "Sc2O3", "defect": "an interstitial Mo", "symbol": "Mo_i", "method": "Plane-wave PAW DFT, in a supercell of 160 sites with one k-point away from Γ, Gaussian smearing of 0.01 eV and no symmetry, at 0 K and without vibrations, dispersion or spin–orbit coupling. The starts are the lowest form and the highest saddle of the lowest path for long-range travel that a search with elastic bands had found in r²SCAN, without strain and with an older build. r²SCAN relaxed the atoms to 0.005 eV/Å without strain, and to 0.01 at each strain of the series. The saddle, to twice those forces, came from a minimum-mode search that tested its curvature and order once but not its ends, and was mostly followed by relaxations across that mode and our own Newton steps along it. HSE06 and PBEsol each moved the atoms again, without strain. Each method has its own lattice and elastic constants, and its cutoff's middle is 570 eV in r²SCAN, 510 eV in HSE06 and 510 eV in PBEsol. Each relaxed cell was searched for lower electronic states, with an open shell's net spin held. A strained one starts from the unstrained structure and magnetic order, so another form may come lower under strain. Dipoles come from the stress less the perfect supercell's, averaged over the defect's own symmetry. Charged formation energies have Kumagai and Oba's correction, with r²SCAN's static permittivity and its slope in the strain. Their dipoles take the band edge's own slope, in place of the program's estimated offset. A barrier is a plain difference of energies.", "known_error": "This kind missed its check against measurements. The main methods missed five measured migration volumes, all small, by 93% of their mean size on average. Only one was in a host with a gap, germanium, where r²SCAN has the right sign but over twice the size. No saddle's anisotropy was checked. A migration volume can depend on the supercell's size, mostly in oxides and Ge. In r²SCAN a larger supercell changed 13 of 77 migration volumes by over 10% and 0.5 Å³, with a median of 19% among those. Ten of them were among the 32 in oxides, and two among the five in Ge.", "definitions": "Strain and stress are positive in tension. The conventional cell's a lies along x and its b in the plane of x and y, and tensors are listed as xx, yy, zz, yz, xz and xy. The elastic dipole is minus the formation energy's slope in the strain, with the atoms' chemical potentials fixed. The relaxation volume is that energy's slope in the pressure, where 1 Å³ is 6.24 meV/GPa. It's the crystal's change of volume at a fixed number of sites. An atom's listed neighbours are only its nearest, and may leave out bonds that are over about a tenth longer. A charged defect's values depend on where its electrons go, and have the Fermi level tied to the valence band's top unless they name the conduction band. Where a strain splits either edge, dipoles and slopes take its mean. The barrier is the saddle's energy over the lowest form's, which needn't lie beside it, and leaves out the defect's formation. The migration dipole is the saddle's less the mean over the lowest form's orientations, and a positive migration volume means that pressure raises the barrier. Under biaxial strain the crystal is a film on the named plane with a free face, and under uniaxial stress a bar along the named direction with free sides, both by linear elasticity. Slopes are for the printed orientation under each equivalent plane or direction. The series takes at each sign the one that lowers the energy most, as if the defect could turn, and does so for the form and the saddle separately, so it gives the easiest copy of this hop, which needn't be enough for long-range travel. The barrier's slopes hold only while a strain splits the lowest form's orientations by less than kT.", "notes": ["Another saddle on the path lay within 0.15 eV of this one, and could become the highest under strain.", "Another form lay within 0.15 eV of the lowest, and could fall below it under strain.", "This charge needn't be the stable one at a given Fermi level.", "All the methods share a supercell and k-point that needn't have the host's symmetry. Where an unpaired electron has nearly equal orbitals to choose from, that can pick one or turn the dipole.", "In PBEsol the dipole of the lowest form has other axes than in r²SCAN, so that state has turned or taken another distortion."], "host_crystal": {"space_group": "Ia-3", "a_b_c_Å": {"r²SCAN": [9.834, 9.834, 9.834], "HSE06": [9.825, 9.825, 9.825], "PBEsol": [9.788, 9.788, 9.788]}, "volume_per_atom_Å3": {"r²SCAN": 11.89, "HSE06": 11.85, "PBEsol": 11.72}, "bulk_modulus_GPa": {"r²SCAN": 182, "HSE06": 182, "PBEsol": 179}, "elastic_constants_in_r²SCAN_GPa": {"C11": 288, "C12": 129, "C44": 93}, "band_gap_eV": {"r²SCAN": 4.44, "HSE06": 5.71, "PBEsol": 3.86}, "gap_under_pressure_meV_per_GPa": {"r²SCAN": 8.3, "HSE06": 8.1, "PBEsol": 6.1}}, "lowest_form": {"charge": 2, "net_spin_μB": 2, "structure_in_r²SCAN": {"point_group_within_0.04_Å": "-1", "in_words": "One Mo lies between the sites, with 6 O at 2.11 to 2.13 Å and 6 Sc at 2.64 to 2.71 Å. The largest moments, in μB, are 1.37 on Mo.", "nearest_atoms_Å": ["Mo 0.00 0.00 0.00", "O 1.16 -1.00 -1.45", "O -1.16 1.00 1.45", "O 1.05 -1.43 1.17", "O -1.46 -1.14 -1.05", "O 1.46 1.14 1.05", "O -1.05 1.43 -1.17", "Sc 0.00 -2.62 -0.35", "Sc 0.00 2.62 0.35", "Sc -2.69 0.36 -0.03", "Sc -0.37 0.00 -2.69", "Sc 2.69 -0.36 0.03", "Sc 0.37 0.00 2.69"]}, "Bader_charges_and_volumes_in_r²SCAN": "Mo +1.41 e and 12.6 Å³; the perfect host's O -1.40 e and 14.1 Å³; the perfect host's Sc +2.10 e and 8.6 Å³", "elastic_dipole_eV": {"r²SCAN": [15.9, 13.2, 15.6, -0.9, 1.0, 0.3], "HSE06": [15.5, 12.8, 15.4, -0.8, 1.2, 0.2], "PBEsol": [13.5, 14.0, 15.5, 0.1, 0.1, 1.1]}, "relaxation_volume_Å3": {"r²SCAN": 13.1, "HSE06": 12.8, "PBEsol": 12.8}, "relaxation_volume_with_the_Fermi_level_at_the_conduction_band_Å3": {"r²SCAN": 15.7, "HSE06": 15.4, "PBEsol": 14.8}}, "saddle": {"charge": 2, "net_spin_μB": 2, "structure_in_r²SCAN": {"point_group_within_0.04_Å": "1", "in_words": "One Mo lies between the sites, with 5 O at 2.03 to 2.20 Å and 5 Sc at 2.64 to 2.79 Å. One Sc lies between the sites, with 3 O at 1.93 to 2.06 Å, 1 O at 2.46 Å and 1 Mo at 2.64 Å. A site of Sc, which in the perfect crystal has 6 neighbours at a mean 2.12 Å, is empty, with 6 O at 2.09 to 2.41 Å from its middle. The host's other largest moves are Sc by 0.32 Å. The largest moments, in μB, are 1.38 on Mo, 0.11 on O and 0.11 on O.", "nearest_atoms_Å": ["Sc -0.52 0.51 -1.16", "Mo 0.24 -0.24 1.26", "O -0.93 -1.29 -1.74", "O 1.35 0.81 -1.72", "O -1.04 -1.82 1.19", "O 1.57 1.31 1.17", "O -1.27 1.09 0.67", "O 1.74 -1.53 0.71", "O -0.66 0.58 3.09", "O -2.91 0.97 -1.51", "Sc -2.38 -0.30 2.05", "Sc -0.05 2.40 2.05", "Sc 2.91 -0.25 2.02", "Sc 0.63 -2.88 2.06", "Sc -2.36 -0.44 -3.12"]}, "Bader_charges_and_volumes_in_r²SCAN": "Mo +1.49 e and 12.8 Å³; Sc +1.80 e and 9.4 Å³", "elastic_dipole_eV": {"r²SCAN": [19.7, 21.3, 17.4, 0.3, -0.8, 4.9], "HSE06": [19.7, 21.4, 17.3, 0.2, -0.5, 4.9], "PBEsol": [18.6, 19.7, 16.8, 0.2, -0.4, 4.9]}, "relaxation_volume_Å3": {"r²SCAN": 17.1, "HSE06": 17.1, "PBEsol": 16.4}, "relaxation_volume_with_the_Fermi_level_at_the_conduction_band_Å3": {"r²SCAN": 19.8, "HSE06": 19.7, "PBEsol": 18.4}}, "hop": {"largest_moves_between_its_ends": "Sc by (-1.1, 1.2, -1.0) Å and Mo by (0.1, -0.1, -1.7) Å", "barrier_eV": {"r²SCAN": 2.57, "HSE06": 2.68, "PBEsol": 2.57}, "migration_dipole_eV": {"r²SCAN": [4.8, 6.4, 2.5, 0.3, -0.8, 4.9], "HSE06": [5.2, 6.8, 2.7, 0.2, -0.5, 4.9], "PBEsol": [4.3, 5.3, 2.5, 0.2, -0.4, 4.9]}, "migration_volume_Å3": {"r²SCAN": 4.0, "HSE06": 4.3, "PBEsol": 3.6}, "slopes_of_the_barrier": {"meV_per_%_of_biaxial_strain": {"(0 0 1)": {"r²SCAN": -89, "HSE06": -96, "PBEsol": -73}, "(0 1 0)": {"r²SCAN": -15, "HSE06": -19, "PBEsol": -19}, "(1 0 0)": {"r²SCAN": -47, "HSE06": -51, "PBEsol": -39}}, "meV_per_%_of_strain_under_uniaxial_stress": {"[1 1 0]": {"r²SCAN": -94, "HSE06": -97, "PBEsol": -89}, "[1 -1 0]": {"r²SCAN": 26, "HSE06": 24, "PBEsol": 33}, "[1 0 -1]": {"r²SCAN": -15, "HSE06": -14, "PBEsol": -12}, "[1 0 1]": {"r²SCAN": 4, "HSE06": -1, "PBEsol": -2}, "[0 1 -1]": {"r²SCAN": -14, "HSE06": -17, "PBEsol": -12}, "[0 1 1]": {"r²SCAN": -22, "HSE06": -21, "PBEsol": -17}}}, "classical_rates_with_an_assumed_prefactor_of_1e13_per_s": {"at_400_°C": {"log10_of_hops_per_s": {"r²SCAN": -6.2, "HSE06": -7.0, "PBEsol": -6.3}, "factor_at_1_GPa_of_pressure": {"r²SCAN": 0.65, "HSE06": 0.63, "PBEsol": 0.68}, "range_of_the_methods_in_decades": 0.8}}}, "agreement_of_the_methods": "Each of the defect's volumes and slopes has 3 methods. Of the 13 that aren't close to zero, they agree on every sign, and their range is a median 21% of the largest size.", "series_in_r²SCAN": {"hydrostatic_pressure": {"volume_change_%": [-1.5, 0.0, 1.5], "pressure_GPa": [2.83, 0.0, -2.64], "lowest_form": {"mean_distance_from_Mo_to_its_6_nearest_O_Å": [2.116, 2.123, 2.129]}, "saddle": {"mean_distance_from_Mo_to_its_5_nearest_O_Å": [2.079, 2.084, 2.09]}, "barrier_eV": [2.635, 2.569, 2.498]}, "biaxial_strain_on_(0 0 1)_unless_another_is_named": {"strain_%": [-2.0, -1.0, 0.0, 1.0, 2.0], "stress_GPa": [-6.42, -3.11, 0.0, 2.92, 5.64], "volume_change_per_unit_strain": 1.1, "lowest_form": {"plane": ["(1 0 0)", "(1 0 0)", null, "(0 1 0)", "(0 1 0)"], "mean_distance_from_Mo_to_its_6_nearest_O_Å": [2.113, 2.118, 2.123, 2.127, 2.132]}, "saddle": {"plane": ["(0 1 0)", "(0 1 0)", null, "(0 0 1)", "(0 0 1)"], "mean_distance_from_Mo_to_its_5_nearest_O_Å": [2.079, 2.081, 2.084, 2.091, 2.096]}, "barrier_eV": [2.591, 2.593, 2.569, 2.506, 2.431]}, "uniaxial_stress_along_[1 1 0]_unless_another_is_named": {"strain_%": [-1.0, 0.0, 1.0], "stress_GPa": [-2.34, 0.0, 2.25], "volume_change_per_unit_strain": 0.42, "lowest_form": {"direction": ["[0 1 1]", null, "[1 0 1]"], "mean_distance_from_Mo_to_its_6_nearest_O_Å": [2.119, 2.123, 2.127]}, "saddle": {"direction": ["[1 -1 0]", null, "[1 1 0]"], "mean_distance_from_Mo_to_its_5_nearest_O_Å": [2.08, 2.084, 2.085]}, "barrier_eV": [2.561, 2.569, 2.493]}}, "run_times": ["r²SCAN relaxation and search for lower states of the perfect supercell, in the DFT code (160 atoms): 311 s on 8 vCPUs (AMD EPYC).", "r²SCAN relaxation and search for lower states, in the DFT code (161 atoms): 1,173 s on 8 vCPUs (AMD EPYC 9755).", "r²SCAN relaxations and searches for lower states under strain of the perfect supercell, in the DFT code, 8 runs (160 atoms): 551 to 1,122 s each on 8 vCPUs (AMD EPYC).", "r²SCAN relaxations and searches for lower states under strain, in the DFT code (161 atoms): 4,936 s on 8 vCPUs (AMD EPYC 9755).", "r²SCAN saddle search and search for lower states, in the DFT code (161 atoms): 4,017 s on 8 vCPUs (AMD EPYC 9755).", "r²SCAN saddle searches and searches for lower states under strain, in the DFT code (161 atoms): 7,104 s on 8 vCPUs (AMD EPYC 9755).", "HSE06 relaxation and search for lower states of the perfect supercell, in the DFT code (160 atoms): 33 s on one H200.", "HSE06 relaxation and search for lower states, in the DFT code (161 atoms): 58 s on one H100.", "HSE06 saddle search and search for lower states, in the DFT code (161 atoms): 54 s on one H100.", "PBEsol relaxation and search for lower states of the perfect supercell, in the DFT code (160 atoms): 114 s on 8 vCPUs (AMD EPYC).", "PBEsol relaxation and search for lower states, in the DFT code (161 atoms): 548 s on 8 vCPUs (AMD EPYC 9755).", "PBEsol saddle search and search for lower states, in the DFT code (161 atoms): 2,341 s on 8 vCPUs (AMD EPYC 9755)."]}